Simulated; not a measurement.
{"formula": "GaAlN2", "space_group": "P3m1", "property": "point defect", "of": {"defect": "Cr on Ga's site"}, "method": {"name": "r²SCAN supercell at one k-point, searched from several starting structures in PBEsol, corrected for its size, and set against HSE06's band edges", "program": "VASP 6.6.1, with our DFT code for the band edges and the permittivity, and pydefect 0.10.1 for the correction", "known_error": "Twenty-nine levels of Ti to Cu, nearly all in tetrahedral semiconductors, were 0.2 eV from measured ones on average, but both in gaps of over 3.5 eV were 0.8 too high; formation energies were 0.5 eV off for Schottky and Frenkel pairs, nearly all in halides, and a like calculation of neutral oxygen vacancies was 0.8 eV off."}, "notes": ["Charges from +3 to −3 were calculated, in a supercell of 64 atoms whose images lie 9.8 Å apart. There, at one mean-value k-point, away from Γ, VASP relaxed 37 defect structures with PBEsol, and then, with r²SCAN, the best at each charge that the defect held. A relaxation stops, often at its first step in the second functional, once it is predicted to gain under 4 meV more in the first or 8 meV in the second, and that gain is counted. One that runs out of steps may have up to 50 meV left. The size correction (after Kumagai and Oba) uses a static permittivity of 8.6 to 9.7 by axis.", "The remaining notes are on the crystal's structure and ground state.", "The gap in r²SCAN is typically 20 to 30% too narrow, by our tests."], "caution": "Some of these results are doubtful; see the notes after them.", "values": {"host_band_gap_eV": 4.21, "stable_charges": [3, 2, 1, 0, -1], "transition_levels": [{"charges": "+3/+2", "above_valence_band_eV": 0.0, "below_conduction_band_eV": 4.21}, {"charges": "+2/+1", "above_valence_band_eV": 0.43, "below_conduction_band_eV": 3.78}, {"charges": "+1/0", "above_valence_band_eV": 2.69, "below_conduction_band_eV": 1.52}, {"charges": "0/-1", "above_valence_band_eV": 3.73, "below_conduction_band_eV": 0.48}], "formation_energy_with_fermi_level_at_valence_band_top_eV": {"+3": -1.42, "+2": -1.42, "+1": -0.99, "0": 1.7, "-1": 5.43, "-2": 10.08}, "formation_energy_with_fermi_level_in_mid_gap_eV": 1.11, "growth_for_these_energies": {"favours_the_defect": "most", "chemical_potentials_from_elements_at_0_K_eV": {"Cr": -0.69, "Ga": -0.28}, "in_equilibrium_with": ["the phases into which the crystal would decompose, in its place", "solid AlN from the Materials Project", "solid CrN from the Materials Project"]}, "unpaired_electrons": {"+3": 0, "+2": 1, "+1": 2, "0": 3, "-1": 4}, "capture_of_a_carrier": {"charge_before": 0, "captures": "hole", "zero_phonon_line_eV": 2.69, "relaxation_energy_eV": 0.72, "mean_phonon_energy_meV": 77, "huang_rhys_factor": 9.4, "classical_barrier_to_nonradiative_capture_eV": 1.34, "emission_peak_if_radiative_eV": 1.97, "emission_width_at_300_K_eV": 0.58}}, "structure": {"cell": {"a": 3.143, "c": 5.093}, "sites": [["Ga", "1a", 0, 0, 0], ["Al", "1b", "1/3", "2/3", 0.498], ["N", "1a", 0, 0, 0.3851], ["N", "1b", "1/3", "2/3", 0.8698]], "relaxed_in": "r²SCAN", "starting_structure": "a calculated one from the Materials Project"}, "ground_state": {"method": "r²SCAN", "program": "our DFT code", "energy_above_hull_meV_per_atom": 8, "magnetic_order": "none"}, "notes_on_the_results": {"notes": ["Aligned by the mean electrostatic potential, HSE06's valence-band top lies 0.61 eV below r²SCAN's, and its conduction-band bottom 0.21 eV above r²SCAN's, whose gap is 3.39 eV with the supercell's settings. Unless it is said below, a deep level stays put while those edges move, so its depth changes by that edge's shift.", "At a charge of +3, it has 4 N at 1.75 to 1.78 Å, where Ga had 4 N at 1.93 to 1.96 Å. At a charge of +2, with one unpaired electron and 84% of the atoms' spin on one Cr, it has 4 N at 1.80 to 1.84 Å, where Ga had 4 N at 1.93 to 1.96 Å. At a charge of +1, with two unpaired electrons and 91% of the atoms' spin on one Cr, it has 4 N at 1.86 to 1.91 Å, where Ga had 4 N at 1.93 to 1.96 Å. At a charge of 0, with three unpaired electrons and 94% of the atoms' spin on one Cr, it has 4 N at 1.94 to 2.02 Å, where Ga had 4 N at 1.93 to 1.96 Å. At a charge of −1, with four unpaired electrons and 94% of the atoms' spin on one Cr, it has 4 N at 2.01 to 2.08 Å, where Ga had 4 N at 1.93 to 1.96 Å.", "These energies put the crystal 8 meV per atom above its competing phases of other formulas, which is within the functional's error, so it is taken as level with them, which narrows the chemical potentials' range or fixes them.", "At a charge of 0 the defect can capture a hole from the valence-band top, which frees 2.69 eV. The atoms then move, by 1.2 amu^½ Å in mass-weighted distance, and give 0.72 eV to phonons, so the emission peaks at 1.97 eV. Of that relaxation, 0.20 eV is the correction for the cell's size, mostly for the ions' polarisation beyond it. The motion and its forces are only those within the cell. By the forces that set off that motion, the phonons' mean energy is 77 meV, and so the Huang–Rhys factor is 9.4. That makes the band 0.56 eV wide at half its height in the cold, and 0.58 eV at 300 K. The two states' parabolas cross 1.3 eV up, which is the classical barrier to capture without light. Any error in HSE06's gap passes into these energies. Stiff modes rule the phonons' mean energy, so the Huang–Rhys factor is a lower bound. This isn't the light of a transition within Cr's own d or f shells, which wasn't calculated. In our tests in GaN, this method's emission peaks were 0.15 to 0.9 eV too low.", "At a charge of +1 at least one starting structure didn't settle, or rearranged the whole cell, and is left out. Where Cr has a partly filled d or f shell, its levels are less sure, since r²SCAN misplaces such a shell. That near the valence-band top, and at so high a charge, (+3/+2) may not lie in the gap at all, given the error of the correction for the cell's size.", "With the Fermi level at the valence-band top, the formation energy is 16.12 eV at a charge of −3. By these runs that charge is never stable, and in a larger cell the defect may not keep it.", "N₂ is taken as no richer than at 1000 K and 1 bar, and all else is at 0 K. With the Fermi level less than 0.99 eV above the valence-band top its energy is below zero, so it would form until it had pushed the Fermi level back.", "The size correction reaches 2.3 eV, so the energy at a charge of +3 is less sure. The level (+3/+2) lies inside r²SCAN's own valence band, and would leave the gap if it moved with that edge to HSE06's. The level (+2/+1) lies inside r²SCAN's own valence band, and would leave the gap if it moved with that edge to HSE06's. Only the nearest neighbours are listed, so longer bonds may be left out. HSE06 often makes so wide a gap too narrow, by a few tenths of an eV or, in the widest, by over 2 eV, so levels may lie further from one edge or both than is given, and one just inside the true gap may be missed. The edges' error also passes into the formation energies of charged states, and of those with a shallow or localised carrier."]}, "run_times": {"this_property": ["Our DFT code, r²SCAN single point (4 atoms, 243 k-points): 3 s on 4 vCPUs (AMD EPYC 9R45).", "Our DFT code, HSE06 single point (4 atoms, 144 k-points): 5 s on 16 vCPUs (AMD EPYC).", "Our DFT code, r²SCAN single point with band energies (4 atoms, 450 k-points, bands at 4 k-points): 4 s on 4 vCPUs (AMD EPYC).", "Our DFT code, r²SCAN DFPT Γ-point phonons, permittivity and Born charges with their ground state (4 atoms, 243 k-points, further k-points of its own for the field's response): 25 s on 4 vCPUs (Intel Xeon Platinum 8259CL).", "pydefect, finite-size charge corrections, 39 runs: 2 to 3 s each on 4 vCPUs, summing to 84 s.", "Its runs, timed or not, include those on the perfect crystal, and any on an element, but not those behind its hull of competing phases."]}}